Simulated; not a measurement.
{"formula": "BaFe2Nb4O14", "space_group": "P-1", "property": "relaxed structure and formation energy", "method": {"name": "r²SCAN+U (U = 2.5 eV on Fe)", "program": "dft", "known_error": "On oxides and halides with a U in our tests, it missed measured formation enthalpies by 0.03 eV per atom and volumes by 1% on average. Its competing phases and elements may have used any of our builds. Put on one zero, their energies agreed within 0.13 meV per atom in nine of ten, but about one magnetic run in fifty ended in another state."}, "notes": ["A learned potential took the relaxation's first steps, and DFT finished it. No distortion of lower symmetry was looked for, except any that an order of spins or orbitals brings, so the crystal may be unstable against one.", "The hull is built from a list of measured and predicted phases of these elements, in the same method. Most of those were relaxed by a learned potential and then loosely by DFT, which in a few left the potential's cell as it was.", "The energies of the metals with a U, and of O₂, F₂ and Cl₂, each have a shift that is fitted to measured formation enthalpies.", "A label such as Nb1 counts that element's sites, in the structure's order.", "The formation energy is relative to bcc Ba, Fe's fitted energy, bcc Nb and O₂'s fitted energy.", "Its gap is called direct or indirect in the zone of the magnetic cell, which is twice as large as the crystal's primitive cell and folds its bands.", "In our tests on oxides, the gap in r²SCAN with a U missed measured ones by 0.5 eV on average, and was about as often too wide as too narrow.", "r²SCAN+U can choose the wrong magnetic order, or give one to a crystal that really has none."], "values": {"formation_energy_eV_per_atom": -2.647, "energy_above_hull_meV_per_atom": 147, "band_gap_eV": 2.97, "gap_is_direct": false, "least_direct_gap_eV": 2.99, "density_g_per_cm3": 3.95, "volume_Å3_per_atom": 16.91, "magnetic_order": "antiferromagnetic", "kind_of_order_is_decided_in_this_method": true, "net_moment_μB_per_formula_unit": 0.0, "dimensions_of_bonding": 3, "is_polar": false, "nearest_neighbours_Å": {"Nb–O": 1.81, "Fe–O": 1.97, "Ba–O": 2.7}, "neighbours": {"Ba": "8 O at 2.70 to 3.13 Å [2 more O at 3.74 Å]", "Fe": "6 O at 1.97 to 2.10 Å [FeO₆ octahedron, angles 78 to 97°]", "Nb1": "5 O (4 at 1.82 to 1.93 and 1 at 2.37 Å) [distorted NbO₅ trigonal bipyramid]", "Nb2": "4 O at 1.81 to 1.92 Å [NbO₄ tetrahedron, angles 105 to 120°]", "O1 and O2": "1 Nb at 1.82 to 1.83 Å, 1 Fe at 1.97 to 2.01 Å (Nb–O–Fe 134 to 169°) and 1 Ba at 3.02 to 3.13 Å", "O3": "1 Nb at 1.81 Å and 1 Fe at 2.02 Å (Nb–O–Fe 133°)", "O4": "2 Nb at 1.88 and 2.37 Å and 1 Fe at 2.01 Å", "O5 and O6": "1 Nb at 1.85 Å, 1 Fe at 1.99 to 2.10 Å (Nb–O–Fe 108 to 131°) and 1 Ba at 2.70 to 2.76 Å", "O7": "2 Nb at 1.92 and 1.93 Å (122° apart)"}, "shortest_distances_of_other_pairs_Å": {"Fe–Nb": 3.2, "Nb–Nb": 3.37, "Ba–Fe": 3.61, "Ba–Nb": 3.76}, "lowest_mixture_of_other_formulas": [{"formula": "FeNbO4", "space_group": "P2/c", "share_of_atoms": 0.571, "formation_energy_eV_per_atom": -2.474, "structure_is_from": "the Materials Project"}, {"formula": "BaNb2O6", "space_group": "P2_1/c", "share_of_atoms": 0.429, "formation_energy_eV_per_atom": -3.22, "structure_is_from": "the Materials Project"}], "energy_above_that_mixture_meV_per_atom": 147}, "structure": {"cell": {"a": 6.525, "b": 6.722, "c": 8.925, "alpha": 109.93, "beta": 99.2, "gamma": 98.13}, "sites": [["Ba", "1a", 0, 0, 0], ["Fe", "2i", 0.299, 0.6296, 0.7832], ["Nb", "2i", 0.2975, 0.5001, 0.3573], ["Nb", "2i", 0.4664, 0.1621, 0.7992], ["O", "2i", 0.0135, 0.426, 0.2684], ["O", "2i", 0.281, 0.9028, 0.7413], ["O", "2i", 0.3089, 0.367, 0.8428], ["O", "2i", 0.3316, 0.4614, 0.5575], ["O", "2i", 0.3266, 0.7986, 0.0197], ["O", "2i", 0.3701, 0.2891, 0.1903], ["O", "2i", 0.3814, 0.786, 0.3554]], "relaxed_in": "r²SCAN+U (U = 2.5 eV on Fe)", "before_relaxation": {"source": "a calculated one from the Materials Project", "space_group": "P-1", "cell": {"a": 6.581, "b": 6.824, "c": 9.11, "alpha": 109, "beta": 99.64, "gamma": 97.94}, "sites": [["Ba", "1a", 0, 0, 0], ["Fe", "2i", 0.3026, 0.6402, 0.7833], ["Nb", "2i", 0.2957, 0.4969, 0.3552], ["Nb", "2i", 0.4663, 0.1674, 0.8008], ["O", "2i", 0.011, 0.4224, 0.2636], ["O", "2i", 0.2734, 0.9139, 0.7486], ["O", "2i", 0.3141, 0.3763, 0.8413], ["O", "2i", 0.3271, 0.4738, 0.5592], ["O", "2i", 0.3286, 0.7963, 0.0178], ["O", "2i", 0.3717, 0.2818, 0.1956], ["O", "2i", 0.3802, 0.7819, 0.353]]}}, "notes_on_the_results": {"notes": ["Through its 8 O, Ba shares faces with 2 Fe, edges with 2 Nb, and corners with 2 Fe and 4 Nb. Through its 6 O, Fe shares a face with 1 Ba, an edge with 1 Nb, and corners with 1 Ba and 5 Nb. Through its 5 O, Nb1 shares edges with 1 Ba, 1 Fe and 1 Nb, and corners with 2 Fe and 1 Nb (Nb–O–Nb 122°). Through its 4 O, Nb2 shares corners with 2 Ba, 3 Fe and 1 Nb (Nb–O–Nb 122°).", "No other structure of this formula was found to lie lower.", "Occupations of the d shells' natural orbitals, out of 1 for each spin, with U = 2.5 eV on Fe: Fe, majority 1.00, 0.99 × 4 and minority 0.25, 0.24, 0.09, 0.08 × 2."]}, "run_times": {"relaxation_and_ground_state": ["The learned potential PET-OMat, first guess at the structure, which DFT may not use (21 atoms): 14 s on 4 vCPUs (AMD EPYC).", "r²SCAN+U single point, 27 runs (spin-polarised): from 8 s (21 atoms, 40 k-points, light settings) to 52 s (42 atoms, 72 k-points) on 16 vCPUs, summing to 8.7 min.", "r²SCAN+U single point (21 atoms, 36 k-points, light settings): 25 s on 4 vCPUs (AMD EPYC).", "r²SCAN+U relaxation (21 atoms, 36 k-points, spin-polarised, 7 steps): 26 s on 16 vCPUs (AMD EPYC).", "r²SCAN+U single point with band energies, 3 runs (42 atoms, 72 k-points, spin-polarised): from 68 s (bands at 15 k-points) to 2.1 min (bands at 95 k-points) on 16 vCPUs (AMD EPYC), summing to 4.9 min.", "Together these used 3.8 vCPU-hours."]}}